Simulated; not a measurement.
{"formula": "Nb2TeSe3", "space_group": "P3m1", "property": "a calculation that gave no result", "of": {"calculation": "magnetocrystalline anisotropy", "settings": {"functional": "r2SCAN", "self-consistent": false}}, "method": {"name": "magnetocrystalline anisotropy, for the crystal as relaxed in r²SCAN+rVV10", "program": "dft"}, "notes": ["The remaining notes are on the crystal's structure and ground state.", "r²SCAN+rVV10 can give a metal moments that are too large, or that the real one lacks, and can choose the wrong order."], "caution": "The crystal's structure or ground state is in some doubt; see the notes after the results.", "structure": {"cell": {"a": 3.53, "c": 13.151}, "sites": [["Nb", "1a", 0, 0, 0], ["Nb", "1a", 0, 0, 0.4751], ["Te", "1b", "1/3", "2/3", 0.6217], ["Se", "1b", "1/3", "2/3", 0.3538], ["Se", "1c", "2/3", "1/3", 0.1253], ["Se", "1c", "2/3", "1/3", 0.8745]], "relaxed_in": "r²SCAN+rVV10", "starting_structure": "a calculated one from the Open Quantum Materials Database"}, "ground_state": {"method": "r²SCAN+rVV10", "program": "dft", "energy_above_hull_meV_per_atom": 21, "magnetic_order": "ferromagnetic", "kind_of_order_is_decided_in_this_method": false}, "notes_on_the_results": {"notes": ["The anisotropy is not settled, since the spins' response to spin–orbit coupling could not be solved.", "The remaining notes are on the crystal's structure and ground state.", "The magnetic order is undecided, since the lowest states are too close to rank with confidence."]}, "run_times": {"this_calculation": ["r²SCAN single point with force-theorem magnetic anisotropy, stopped by an error (6 atoms, 324 k-points, spin-polarised): 32 s on 16 vCPUs (AMD EPYC)."]}}